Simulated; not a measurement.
{"property": "formation energy and charge levels of a defect in a 2D semiconductor or insulator", "host": "monolayer HfS₂ (1T)", "formula": "HfS2", "defect": "vanadium (V) on a site of Hf", "symbol": "V_Hf", "series": ["Atoms on a site of Hf, in monolayer HfS₂, with what is put in changing", "Monolayers with V on the site of a cation, with the host changing"], "method": "Plane-wave PAW DFT in our DFT code, on a free-standing monolayer that repeats only in its plane, with no symmetry and no vibrations. r²SCAN+rVV10 made 75 rough relaxations in a cell of 36 sites at one k-point, from different sites, remade bonds, random moves and net spins, and from the lowest neutral shapes among 120 relaxations in the learned potential PET-MAD and in another. r²SCAN+rVV10 relaxed the lowest few at each charge in the main cell of 108 sites at Γ, and HSE06, which has no dispersion here, relaxed the lowest few of those, and each charge's shape at the next. r²SCAN+rVV10 also tried HSE06's lowest. rev-vdW-DF2 relaxed only r²SCAN+rVV10's lowest, or failing that HSE06's. Each of these three functionals has its own lattice, which is held. Forces were brought under 0.025 eV/Å. The charges from −2 to +2 were tried. The screened hybrid is a single point on HSE06's structure. It is r²SCAN with a share of exact exchange that follows the sheet's calculated screening, from 10% at short range to 100% at long range. Spin–orbit coupling is only in the values that name it, which are single points with any moment along the normal. Each listed charge's lowest state in the main cell was tested by our DFT code's search for lower electronic states. A charged cell is corrected to a lone defect by our own form of the dielectric-slab correction (after Komsa and others, Phys. Rev. X 4, 031044), with r²SCAN+rVV10's static polarisabilities and the far atoms' potentials.", "lab_check_and_known_error": "This kind missed its lab check for levels, sites and ionisation energies, and passed it for the type of doping. The levels were measured by tunnelling in Mo and W dichalcogenides on substrates, while these sheets are free, and are themselves uncertain by 0.1 to 0.35 eV. With spin–orbit shifts added, HSE06's one-electron levels missed 21 measured depths by 0.30 eV on average (14% of the gap, against a mark of 10%), mostly by being shallower, and ordered 87% of clearly different pairs rightly. Its charge transition levels missed 12 by 0.29 eV (15%), the screened hybrid's by 0.27 (14%), and both ordered only 55% rightly. HSE06 had the measured type of doping in 24 of 26 cases, and the site, shape or spin in 10 of 14, some of them measured on thicker crystals, and two hosts' ionisation energies missed by 3% on average. Before doubtful measurements were set aside those were 25 of 29, 10 of 15 and, for three hosts, 6%. No formation energy was checked against a measurement. In r²SCAN+rVV10, and mostly in Mo and W dichalcogenides, a cell about twice as large moved formation energies and levels by 0.02 eV on average (under 1% of the mean energy or gap), though a shallow carrier's can move by 0.2. In that functional VASP repeated 49 formation energies to 0.02 eV on average (0.7% of their mean size), and 99 levels to under 0.01 eV (0.3% of the gap). In 59 cases from across this kind, a search with three times the starts found an HSE06 state that was over 0.1 eV lower (4% of a typical gap) at 10 of 195 charges, by up to 0.85 eV, though at none in a Mo or W dichalcogenide.", "definitions": "A defect counts as named while its guests stay near their sites and no other atom leaves its own by most of a bond. Other defects of the same atoms, such as swaps, weren't searched in full. Charge transition levels are thermodynamic, between the lowest shapes and spins found at each charge, and include the weakly screened energy of charging a sheet in vacuum. Of the band gaps, only the screened hybrid's and G₀W₀'s have that energy too, so a level just beyond another method's edge (a negative depth) can be inside a free sheet's gap. The screened hybrid's depths can be a few tenths of an eV too large, as its gap is mostly wider than G₀W₀'s and lacks spin–orbit coupling. A substrate or a dielectric would narrow the gap, and make donors and acceptors shallower. A carrier spreads over the cell if its mean weight on the outer half of the atoms is over 60% of that on all. A charge that is only such a carrier isn't counted, and a method that doesn't hold a charge has no value for its levels. A defect that is positive at mid-gap acts as a donor, and one that is negative as an acceptor, while a neutral one may still be a deep trap. There two charges are given where a level lies within 0.1 eV, and a neutral defect's spread carrier counts as given up. The screening length is 2π times the in-plane polarisability. One-electron levels are Kohn–Sham eigenvalues above that method's valence band, aligned by the far atoms with no charge correction. They're among the ten bands on either side of the last filled one, less those that spread over the cell. Without spin or spin–orbit coupling each holds two electrons. HSE06's solid reservoirs have r²SCAN+rVV10's cells, which are scaled to its own minimum unless they hold layers, chains or molecules. In a limit that is rich in one of the host's elements, the monolayer sets the other's, and no further compound is considered. A method in which the monolayer is unstable against its elements has no such limits. Heights count from the bent sheet, and nearest atoms are in Å from the defect's middle, with z along the normal. Moments are Hirshfeld's. A small v is a vacancy.", "notes": ["HSE06 suits metals poorly, so its formation energies that rest on metallic vanadium are less sure, though the levels don't rest on that. In HSE06, r²SCAN+rVV10 and rev-vdW-DF2 that metal has a cohesion of about 3.5, 4.9 and 5.6 eV an atom.", "V_Hf(+1) is counted, in r²SCAN+rVV10 and the runs that start from it, with a net spin of 0 μB and another shape. There: One V lies 0.31 Å along the normal and 0.05 Å sideways from a site of Hf, with 6 S at 2.23, 2.26 (×2), 2.50, 2.53 and 2.60 Å and 6 Hf at 3.62, 3.64 (×2), 3.66 and 3.69 (×2) Å.", "V_Hf(+1) has another spin within 0.05 eV in HSE06, so its spin is undecided."], "host_values": {"lattice_constants_Å": {"HSE06": [3.649], "r²SCAN+rVV10": [3.633], "rev-vdW-DF2": [3.629]}, "bonds_in_HSE06_Å": {"Hf–S": [2.55]}, "band_gap_eV": {"HSE06": 2.18, "screened hybrid": 3.05, "r²SCAN+rVV10": 1.63, "rev-vdW-DF2": 1.22, "r²SCAN+rVV10 with spin–orbit coupling": 1.56, "G₀W₀ from r²SCAN, on HSE06's structure": 3.04}, "valence_band_from_the_vacuum_eV": {"HSE06": -7.06, "screened hybrid": -7.5, "r²SCAN+rVV10": -6.71, "rev-vdW-DF2": -6.52, "r²SCAN+rVV10 with spin–orbit coupling": -6.64}, "static_screening_length_in_r²SCAN+rVV10_Å": 101.8, "carriers_trapped_by_the_perfect_sheet": {"about": "In the same cells and methods, the sheet with no defect was searched for a pair of holes or of electrons that traps itself, from joined atoms and broken bonds, and in HSE06 for a single carrier, from a few distortions. A positive depth means that they are lower trapped than in the band, and a negative one that the state is metastable. No barrier to trapping was calculated, and none of this was checked against a measurement.", "states": [{"carriers": "two holes", "structure_in_HSE06": "Of the host's atoms, these have drawn together: S–S from 3.65 to 2.09 Å. Of the host's atoms, these have drawn apart: Hf–S from 2.55 to 3.66 Å (×2). The sheet bends by 0.2 Å across the cell.", "transition": "(+2/0)", "above_the_valence_band_eV": {"HSE06": -0.27, "screened hybrid": 0.06, "r²SCAN+rVV10": -0.7}}]}, "formation_energy_eV_per_formula_unit": {"HSE06": -5.32, "r²SCAN+rVV10": -5.21, "rev-vdW-DF2": -4.72}}, "formation_energy_when_neutral_eV": {"from non-magnetic bcc V and hcp Hf": {"HSE06": 2.6, "r²SCAN+rVV10": 2.95, "rev-vdW-DF2": 2.9}, "on the two limits": "They are lower bounds, since a guest's own compounds with the host's elements may form first, which can raise them by several eV.", "Hf-rich, with V from non-magnetic bcc V": {"HSE06": 2.6, "r²SCAN+rVV10": 2.95, "rev-vdW-DF2": 2.9}, "S-rich, with V from non-magnetic bcc V": {"HSE06": -2.72, "r²SCAN+rVV10": -2.26, "rev-vdW-DF2": -1.82}}, "charge_with_the_Fermi_level_at_mid_gap": {"HSE06": "-1", "screened hybrid": "-1", "r²SCAN+rVV10": "-1", "rev-vdW-DF2": "0 or -1"}, "charges_stable_within_the_gap": {"HSE06": [0, -1], "screened hybrid": [2, 0, -1, -2]}, "charge_transition_levels": [{"transition": "(+2/+1)", "caution": "Some of these results are doubtful; see the notes after them.", "from_the_vacuum_eV": {"HSE06": -6.97, "screened hybrid": -6.94, "r²SCAN+rVV10": -7.56, "rev-vdW-DF2": -7.71, "r²SCAN+rVV10 with spin–orbit coupling": -7.56}, "above_the_valence_band_eV": {"HSE06": 0.09, "screened hybrid": 0.55, "r²SCAN+rVV10": -0.86, "rev-vdW-DF2": -1.19, "r²SCAN+rVV10 with spin–orbit coupling": -0.92}, "below_the_conduction_band_eV": {"HSE06": 2.09, "screened hybrid": 2.5, "r²SCAN+rVV10": 2.48, "rev-vdW-DF2": 2.41, "r²SCAN+rVV10 with spin–orbit coupling": 2.49}, "notes_on_the_results": {"caution": ["At the charge +1, r²SCAN+rVV10 has another shape or spin than HSE06, and rev-vdW-DF2 starts from that. At the charge +2 the carrier is lower when spread over the cell in r²SCAN+rVV10, where a higher state that holds it is counted. In HSE06 the charge +1 is never the lowest (negative U)."]}}, {"transition": "(+1/0)", "caution": "Some of these results are doubtful; see the notes after them.", "from_the_vacuum_eV": {"HSE06": -7.18, "screened hybrid": -7.36, "r²SCAN+rVV10": -6.69, "rev-vdW-DF2": -6.37, "r²SCAN+rVV10 with spin–orbit coupling": -6.7}, "above_the_valence_band_eV": {"HSE06": -0.12, "screened hybrid": 0.14, "r²SCAN+rVV10": 0.02, "rev-vdW-DF2": 0.15, "r²SCAN+rVV10 with spin–orbit coupling": -0.06}, "below_the_conduction_band_eV": {"HSE06": 2.3, "screened hybrid": 2.92, "r²SCAN+rVV10": 1.61, "rev-vdW-DF2": 1.07, "r²SCAN+rVV10 with spin–orbit coupling": 1.62}, "notes_on_the_results": {"caution": ["In HSE06 and the screened hybrid the perfect sheet's own level for trapped holes is deeper than this one or within 0.2 eV of it, so in this step the defect holds them little better, if at all. At the charge +1, r²SCAN+rVV10 has another shape or spin than HSE06, and rev-vdW-DF2 starts from that. In HSE06 the charge +1 is never the lowest (negative U)."]}}, {"transition": "(0/-1)", "from_the_vacuum_eV": {"HSE06": -6.36, "screened hybrid": -6.35, "r²SCAN+rVV10": -6.07, "rev-vdW-DF2": -5.81, "r²SCAN+rVV10 with spin–orbit coupling": -6.06}, "above_the_valence_band_eV": {"HSE06": 0.69, "screened hybrid": 1.15, "r²SCAN+rVV10": 0.64, "rev-vdW-DF2": 0.71, "r²SCAN+rVV10 with spin–orbit coupling": 0.58}, "below_the_conduction_band_eV": {"HSE06": 1.49, "screened hybrid": 1.91, "r²SCAN+rVV10": 0.99, "rev-vdW-DF2": 0.51, "r²SCAN+rVV10 with spin–orbit coupling": 0.98}}, {"transition": "(-1/-2)", "from_the_vacuum_eV": {"HSE06": -4.83, "screened hybrid": -4.93, "r²SCAN+rVV10": -4.91, "rev-vdW-DF2": -5.04, "r²SCAN+rVV10 with spin–orbit coupling": -4.91}, "above_the_valence_band_eV": {"HSE06": 2.22, "screened hybrid": 2.56, "r²SCAN+rVV10": 1.8, "rev-vdW-DF2": 1.48, "r²SCAN+rVV10 with spin–orbit coupling": 1.74}, "below_the_conduction_band_eV": {"HSE06": -0.04, "screened hybrid": 0.49, "r²SCAN+rVV10": -0.17, "rev-vdW-DF2": -0.26, "r²SCAN+rVV10 with spin–orbit coupling": -0.17}}, {"transition": "(+2/0)", "caution": "Some of these results are doubtful; see the notes after them.", "from_the_vacuum_eV": {"HSE06": -7.07, "screened hybrid": -7.15, "r²SCAN+rVV10": -7.13, "rev-vdW-DF2": -7.04, "r²SCAN+rVV10 with spin–orbit coupling": -7.13}, "above_the_valence_band_eV": {"HSE06": -0.01, "screened hybrid": 0.34, "r²SCAN+rVV10": -0.42, "rev-vdW-DF2": -0.52, "r²SCAN+rVV10 with spin–orbit coupling": -0.49}, "below_the_conduction_band_eV": {"HSE06": 2.2, "screened hybrid": 2.71, "r²SCAN+rVV10": 2.04, "rev-vdW-DF2": 1.74, "r²SCAN+rVV10 with spin–orbit coupling": 2.05}, "notes_on_the_results": {"caution": ["At the charge +2 the carrier is lower when spread over the cell in r²SCAN+rVV10, where a higher state that holds it is counted."]}}], "agreement_of_the_methods": "HSE06, r²SCAN+rVV10 and rev-vdW-DF2 agree on the sign of the formation energy from the elements, and span 0.35 eV, or 12% of the largest. HSE06, screened hybrid, r²SCAN+rVV10 and rev-vdW-DF2 agree on its charge at mid-gap, though a level lies close to there. From the vacuum, the 4 functionals' (+2/+1) levels span 0.77 eV, or 35% of HSE06's gap. From the vacuum, the 4 functionals' (+1/0) levels span 0.99 eV, or 45% of HSE06's gap. From the vacuum, the 4 functionals' (0/-1) levels span 0.55 eV, or 25% of HSE06's gap. From the vacuum, the 4 functionals' (-1/-2) levels span 0.21 eV, or 10% of HSE06's gap. From the vacuum, the 4 functionals' (+2/0) levels span 0.11 eV, or 5% of HSE06's gap.", "states": [{"charge": 2, "method": "HSE06", "net_spin_μB": 1, "structure": "One V lies 0.06 Å along the normal and 0.52 Å sideways from a site of Hf, with 6 S at 2.18, 2.25, 2.42, 2.46 (×2) and 2.47 Å and 3 Hf at 3.30 and 3.46 (×2) Å. Around a taken site of Hf, S–S has closed from 3.65 to 3.21 Å. Of the host's atoms, these have drawn together: S–S from 3.56 to 2.15 Å. The sheet bends by 0.2 Å across the cell.", "largest_moments_μB": ["V 1.03", "S -0.06"], "Bader_charges_e": ["V +1.65"], "one_electron_levels_in_the_gap_eV": {"HSE06": ["1.65: up, empty, 49% on V, 37% on S, 15% on Hf", "1.69: up, empty, 58% on V, 28% on S, 13% on Hf", "2.08: down, empty, 38% on Hf, 37% on S, 24% on V", "2.11: down, empty, 38% on Hf, 37% on S, 24% on V"], "r²SCAN+rVV10 with spin–orbit coupling": ["0.04: filled", "0.79: empty", "0.91: empty", "1.32: empty", "1.39 (×2): empty", "1.46: empty"]}, "charge_correction_eV": 1.88, "nearest_atoms": ["V 0.00 0.00 -0.05", "S 0.52 2.22 0.83", "S 1.64 1.58 -0.88", "S 0.24 -1.67 -1.43", "S -1.59 -0.61 1.41", "S 1.81 -0.64 1.48", "S -1.54 1.29 -1.49", "Hf -1.69 -2.83 0.05", "Hf -3.43 0.43 -0.11", "Hf 2.08 -2.75 0.17", "Hf -1.63 3.61 -0.37", "Hf 3.89 0.42 0.37"], "next_states_found": [{"higher_by_eV": {"HSE06": 0.62}, "net_spin_μB": 1, "structure": "One V lies 0.44 Å sideways from a site of Hf, with 6 S at 2.17 (×2), 2.35 (×2) and 2.54 (×2) Å and 5 Hf at 3.37, 3.52 (×2) and 3.89 (×2) Å. Around a taken site of Hf, S–S has closed from 3.56 to 2.89 Å."}]}, {"charge": 1, "method": "HSE06", "net_spin_μB": 2, "structure": "One V lies 0.48 Å sideways from a site of Hf, with 6 S at 2.31 (×2), 2.43 (×2) and 2.55 (×2) Å and 5 Hf at 3.30, 3.40 (×2) and 3.91 (×2) Å. Of the host's atoms, these have drawn together: S–S from 3.56 to 2.15 Å. The sheet bends by 0.2 Å across the cell.", "largest_moments_μB": ["V 1.82"], "Bader_charges_e": ["V +1.53"], "one_electron_levels_in_the_gap_eV": {"HSE06": ["2.07: up, empty, 35% on S, 33% on Hf, 33% on V"], "r²SCAN+rVV10 with spin–orbit coupling": ["0.66 (×4): empty", "0.72 (×2): empty"]}, "charge_correction_eV": 0.48, "nearest_atoms": ["V 0.00 0.00 0.00", "S 1.66 1.56 -0.85", "S 0.53 2.22 0.86", "S -1.66 -0.72 1.43", "S 0.21 -1.80 -1.43", "S -1.57 1.29 -1.54", "S 1.90 -0.71 1.54", "Hf -1.65 -2.86 0.00", "Hf -3.37 0.37 -0.11", "Hf 2.01 -2.74 0.12", "Hf -1.62 3.54 -0.39", "Hf 3.88 0.37 0.40"], "next_states_found": [{"higher_by_eV": {"HSE06": 0.01}, "net_spin_μB": 0, "structure": "One V lies 0.33 Å along the normal from a site of Hf, with 6 S at 2.23 (×3) and 2.53 (×3) Å and 6 Hf at 3.67 Å."}]}, {"charge": 0, "method": "HSE06", "net_spin_μB": 1, "structure": "One V lies on a site of Hf, with 6 S at 2.38 (×2) and 2.44 (×4) Å and 6 Hf at 3.61 Å.", "largest_moments_μB": ["V 1.04"], "Bader_charges_e": ["V +1.74"], "one_electron_levels_in_the_gap_eV": {"HSE06": ["1.59 (×2): up, empty, 66% on V, 24% on S, 10% on Hf", "2.07 (×2): down, empty, 38% on V, 32% on S, 30% on Hf"], "r²SCAN+rVV10 with spin–orbit coupling": ["0.69 (×2): empty", "1.28 (×2): empty"]}, "nearest_atoms": ["V 0.00 0.00 0.00", "S 0.00 -1.96 -1.35", "S 0.00 1.96 1.35", "S 1.73 0.99 -1.41", "S -1.73 0.99 -1.41", "S 1.73 -0.98 1.41", "S -1.73 -0.98 1.41", "Hf 1.82 -3.11 0.05", "Hf -1.82 3.11 -0.05", "Hf 1.82 3.11 -0.05", "Hf -1.82 -3.11 0.05", "Hf 3.61 0.00 0.00", "Hf -3.61 0.00 0.00"], "next_states_found": [{"higher_by_eV": {"HSE06": 0.44}, "net_spin_μB": 3, "structure": "One V lies on a site of Hf, with 6 S at 2.49 (×5) and 2.50 Å and 6 Hf at 3.57 Å."}]}, {"charge": -1, "method": "HSE06", "net_spin_μB": 2, "structure": "One V lies on a site of Hf, with 6 S at 2.49 Å and 6 Hf at 3.57 Å.", "largest_moments_μB": ["V 1.84"], "Bader_charges_e": ["V +1.60"], "one_electron_levels_in_the_gap_eV": {"HSE06": ["2.14: up, empty, 44% on Hf, 38% on S, 19% on V"], "r²SCAN+rVV10 with spin–orbit coupling": ["0.29 (×2): filled", "1.22: empty"]}, "charge_correction_eV": 0.47, "nearest_atoms": ["V 0.00 0.00 0.00", "S 0.00 -2.05 -1.41", "S 1.78 1.03 -1.41", "S -1.78 1.03 -1.41", "S 0.00 2.05 1.41", "S 1.78 -1.02 1.42", "S -1.78 -1.03 1.42", "Hf -1.79 3.09 0.00", "Hf 3.57 0.00 0.00", "Hf 1.79 3.10 0.00", "Hf 1.79 -3.09 0.00", "Hf -1.79 -3.09 0.00", "Hf -3.57 0.00 0.00"]}, {"charge": -2, "method": "HSE06", "net_spin_μB": 3, "structure": "One V lies on a site of Hf, with 6 S at 2.56 Å and 6 Hf at 3.53 Å.", "largest_moments_μB": ["V 2.52"], "Bader_charges_e": ["V +1.35"], "one_electron_levels_in_the_gap_eV": {"HSE06": ["0.75 (×2): up, filled, 69% on V, 24% on S, 7% on Hf", "0.85: up, filled, 73% on V, 21% on S, 7% on Hf"], "r²SCAN+rVV10 with spin–orbit coupling": ["0.95 (×2): filled", "1.08: filled"]}, "charge_correction_eV": 1.92, "nearest_atoms": ["V 0.00 0.00 0.00", "S -1.83 1.06 -1.45", "S 0.00 2.11 1.46", "S 1.83 -1.05 1.46", "S 1.83 1.06 -1.46", "S -1.83 -1.06 1.46", "S 0.00 -2.11 -1.46", "Hf -1.76 3.05 0.00", "Hf 1.76 -3.05 0.00", "Hf 1.76 3.05 0.00", "Hf -1.76 -3.05 0.00", "Hf -3.53 0.00 0.00", "Hf 3.53 0.00 0.00"]}], "run_times": ["r²SCAN+rVV10 single point in our DFT code (36 atoms): 14 s on 4 vCPUs (AMD EPYC).", "r²SCAN+rVV10 rough relaxations of the search, up to eight in turn, in our DFT code, 19 runs (36 atoms): 47 to 2,445 s each on 4 vCPUs (AMD EPYC, Intel Xeon).", "relaxations with a learned potential, and not DFT (36 atoms): 2 s on one shared H100.", "relaxations with the learned potential PET-MAD, and not DFT (36 atoms): 54 s on 16 vCPUs (Intel Xeon).", "r²SCAN+rVV10 single point in our DFT code, 7 runs (108 atoms): 43 to 243 s each on 16 vCPUs (AMD EPYC, Intel Xeon).", "r²SCAN+rVV10 relaxation in our DFT code, 10 runs (108 atoms): 133 to 773 s each on 16 vCPUs (AMD EPYC, Intel Xeon).", "HSE06 single point in our DFT code (108 atoms): 17 s on one H200.", "HSE06 relaxation in our DFT code, 8 runs (108 atoms): 309 to 1,030 s each on 16 vCPUs (AMD EPYC, Intel Xeon).", "HSE06 relaxation in our DFT code, 3 runs (108 atoms): 19 to 34 s each on one H200.", "HSE06 search for a lower electronic state in our DFT code, 2 runs (108 atoms): 66 to 69 s each on one H100.", "r²SCAN+rVV10 search for a lower electronic state in our DFT code, 5 runs (108 atoms): 289 to 1,333 s each on 16 vCPUs (AMD EPYC).", "screened hybrid single point in our DFT code (108 atoms): 38 s on one H200.", "screened hybrid single point with a search for a lower electronic state in our DFT code, 2 runs (108 atoms): 112 to 131 s each on one H100.", "rev-vdW-DF2 single point in our DFT code (108 atoms): 30 s on 16 vCPUs (AMD EPYC).", "rev-vdW-DF2 relaxation with a search for a lower electronic state in our DFT code, 5 runs (108 atoms): 93 to 542 s each on 16 vCPUs (AMD EPYC, Intel Xeon).", "r²SCAN+rVV10 spin–orbit single point in our DFT code (108 atoms): 22 s on one H100.", "r²SCAN+rVV10 spin–orbit single point with a search for a lower electronic state in our DFT code (108 atoms): 40 s on one H100.", "HSE06 search for a lower electronic state in our DFT code, 4 runs (108 atoms): 40 to 84 s each on one H200.", "r²SCAN+rVV10 spin–orbit single point with a search for a lower electronic state in our DFT code, 4 runs (108 atoms): 21 to 140 s each on one H200.", "screened hybrid single point with a search for a lower electronic state in our DFT code, 3 runs (108 atoms): 97 to 232 s each on one H200."]}